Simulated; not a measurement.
{"formula": "VGe2", "space_group": "P6_222", "property": "surface energy and work function", "of": {"face": "(0 0 0 1)", "termination": "VGe2, with VGe2 at 2.19 Å beneath it as cut"}, "method": {"name": "r²SCAN on a slab", "program": "dft", "known_error": "In our r²SCAN tests on four faces of Fe and Ni, work functions were 0.25 to 1.0 eV too low, and Fe's mean surface energy matched measurement; other magnets' are untested."}, "notes": ["The surface stress is rough: in our test on one face of a metal, it went from 0.8 to 1.9 N/m with the mesh and the thickness.", "The moments are sizes, for each element's outermost atoms, however deep those lie. Each is within a sphere whose radius is about 0.4 of its atom's shortest bond, so a change in that bond at the face changes the value by that alone.", "The cut breaks 20.3 V–Ge (2.59 Å), 10.1 Ge–Ge (2.59 Å) and 10.1 V–V (3.24 Å) bonds per nm², for the two new faces together.", "The slab is bare and stoichiometric. A learned potential (PET-OMat) chose its cut and starting positions, from which r²SCAN relaxed it. A reconstruction may have been missed, and no other thickness was tried."], "caution": "Some of these results are doubtful; see the notes after them.", "structure": {"cell": {"a": 4.775, "c": 6.582}, "sites": [["V", "3c", 0.5, 0, 0], ["Ge", "6i", 0.1662, 0.3324, 0]], "relaxed_in": "r²SCAN", "starting_structure": "a calculated one from the Materials Project", "slab": {"atoms": 18, "thickness_A": 13.2, "surface_cell": {"a": 4.78, "b": 4.78, "gamma": 120.0}}}, "values": {"surface_energy_J_per_m2": 1.42, "work_function_eV": 4.31, "tensile_surface_stress_averaged_over_directions_N_per_m": 1.2, "outer_atoms_move_out_from_slab_middle_A": {"V": -0.11, "Ge": 0.14}, "moment_within_spheres_of_topmost_atoms_μB": {"V": 1.85}, "their_moment_within_spheres_in_the_crystal_μB": {"V": 0.43}}, "ground_state": {"method": "r²SCAN", "program": "dft", "energy_above_hull_meV_per_atom": 95, "magnetic_order": "ferromagnetic"}, "notes_on_the_results": {"notes": ["The slab was started in the crystal's magnetic order, and no other was tried, but the spins of some V atoms near a face turned over.", "The remaining notes are on the crystal's structure and ground state.", "Learned potentials relaxed some other structures of this formula and put them higher, and DFT didn't calculate them, so one may still be lower.", "DFT often gives a metal weak moments that the real one lacks, so this one's may not be real."]}, "run_times": {"this_property": ["The learned potential PET-OMat, first guess at the structure, which DFT may not use (9 atoms): 9 s on 4 vCPUs (AMD EPYC).", "The learned potential PET-OMat, screening and relaxations of candidate slabs, 3 runs (at most 96 atoms): from 31 s (1 face) to 2.2 min (14 faces) on 16 vCPUs, summing to 3.4 min.", "r²SCAN relaxation in a fixed cell, with its SCF unconverged, 3 runs (spin-polarised, cell with vacuum): from 33 min (45 atoms, 25 k-points) to 60 min (54 atoms, 24 k-points) on 16 vCPUs, summing to 2.2 h.", "r²SCAN relaxation in a fixed cell, 3 runs (spin-polarised, cell with vacuum): from 91 min (45 atoms, 25 k-points, 5 steps) to 3.5 h (54 atoms, 24 k-points, 5 steps) on 32 vCPUs, summing to 7.7 h.", "r²SCAN relaxation in a fixed cell, 2 runs (spin-polarised, cell with vacuum): 2.2 min (18 atoms, 64 k-points, 3 steps) and 17 min (27 atoms, 48 k-points, 4 steps) on 16 vCPUs.", "r²SCAN single point, 9 runs (spin-polarised): from 60 s (9 atoms, 1,440 k-points) to 1.9 h (54 atoms, 60 k-points, cell with vacuum) on 16 vCPUs, summing to 3.0 h.", "r²SCAN single point (54 atoms, 54 k-points, spin-polarised, cell with vacuum): 25 min on 32 vCPUs (AMD EPYC).", "Together these used 350 vCPU-hours.", "These runs were for 5 cuts of its faces together."]}}